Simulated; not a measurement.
{"formula": "Hf6CoGe2", "space_group": "P-62m", "property": "plasma frequency and Fermi velocity", "method": {"name": "r²SCAN", "program": "The DFT code and BoltzTraP2 26.3.1", "known_error": "In our tests on 28 metals, its plasma frequencies missed the measured ones by 13% in the median and were mostly too high, most of all in the magnets Fe and FeSn, at 1.7 and 2.6 times the measured."}, "notes": ["BoltzTraP2 interpolated the bands from 266 irreducible k-points. The sums over the Fermi surface are at 300 K, without spin–orbit coupling. The plasma frequency is Drude's, unscreened. All electrons are taken to have one mean free path λ, which isn't calculated. Correlations that make electrons heavier are left out.", "The remaining notes are on the crystal's structure and ground state.", "r²SCAN puts the magnetic metals Cr, Fe and Co too low in energy beside many of their compounds, so one that has been made can seem unstable, most of all where that element is among its competing phases."], "structure": {"cell": {"a": 7.527, "c": 3.453}, "sites": [["Hf", "3f", 0.4059, 0, 0], ["Hf", "3g", 0.7525, 0, 0.5], ["Co", "1a", 0, 0, 0], ["Ge", "2d", "1/3", "2/3", 0.5]], "relaxed_in": "r²SCAN", "starting_structure": "a calculated one from the Alexandria database"}, "values": {"plasma_frequency_eV": 3.55, "rms_fermi_velocity_1e5_m_per_s": 3.21, "resistivity_times_mean_free_path_1e-16_ohm_m2": 13.0, "lowest_plasma_frequency_eV": 2.29, "highest_plasma_frequency_eV": 5.22, "resistivity_times_mean_free_path_along_best_axis_1e-16_ohm_m2": 6.18, "resistivity_times_mean_free_path_along_worst_axis_1e-16_ohm_m2": 29.0}, "ground_state": {"method": "r²SCAN", "program": "dft", "energy_above_hull_meV_per_atom": 51, "magnetic_order": "none"}, "notes_on_the_results": {"notes": ["The plasma frequency is 2.29 eV in the ab plane and 5.22 along c, with a root mean square of 3.55. On their own k-mesh, these sums have 0.88 states per eV and atom at the Fermi level.", "The resistivity times λ is 29.0 × 10⁻¹⁶ Ω m² in the ab plane and 6.18 along c, with a harmonic mean of 13.0."]}, "run_times": {"this_property": ["r²SCAN single point with band energies, 2 runs (9 atoms, 324 k-points): 58 s (bands at 56 k-points) and 80 s (bands at 120 k-points) on 4 vCPUs (Intel Xeon).", "r²SCAN single point with band energies, 3 runs (9 atoms, 324 k-points): from 20 s to 37 s (both of those: bands at 320 k-points) on 16 vCPUs, summing to 87 s.", "BoltzTraP2, band interpolation and Boltzmann transport, 3 runs (9 atoms, 9 bands): from 4 s (120 irreducible k-points) to 7 s (266 irreducible k-points) on 4 vCPUs (AMD EPYC), summing to 16 s.", "Together these used 33 vCPU-minutes."]}}